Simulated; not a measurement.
{"formula": "CsCrSn2Br8", "space_group": "P-1", "property": "effective masses", "method": {"name": "r²SCAN+U+rVV10 without spin–orbit coupling or phonons, as the bare bands' conductivity masses, averaged over each edge's carriers at 300 K", "program": "The DFT code and BoltzTraP2 26.3.1", "known_error": "We have no test on magnets, whose masses depend strongly on the functional and the U."}, "notes": ["A carrier's mass is the harmonic mean over directions.", "The distance to the next band is the least at one k-point, among the states within 0.1 eV of the edge.", "Spin–orbit coupling on its heavy atoms can change the masses markedly.", "The moments are held in their order, which a real crystal may have lost at 300 K. Another order, even of nearly the same energy, can halve or double a heavy mass.", "Values are capped at 50 mₑ. A heavier mass is only rough, and the interpolation's noise can make it far too light.", "These masses can depend strongly on the U, and with the same U two codes differed by a quarter in one of our tests. Real carriers in such a crystal may hop as small polarons, which are left out.", "The remaining notes are on the crystal's structure and ground state.", "In our tests on five chlorides and bromides, the gap in r²SCAN with a U was up to 1.5 eV too narrow.", "r²SCAN+U+rVV10 can choose the wrong magnetic order, or give one to a crystal that really has none."], "structure": {"cell": {"a": 7.099, "b": 6.968, "c": 8.379, "alpha": 73, "beta": 89.34, "gamma": 90.56}, "sites": [["Cs", "1a", 0, 0, 0], ["Cr", "1g", 0, 0.5, 0.5], ["Sn", "2i", 0.4495, 0.4952, 0.2602], ["Br", "2i", 0.0463, 0.424, 0.224], ["Br", "2i", 0.2458, 0.7753, 0.406], ["Br", "2i", 0.2481, 0.2473, 0.6238], ["Br", "2i", 0.4643, 0.7752, 0.9528]], "relaxed_in": "r²SCAN+U+rVV10 (U = 1 eV on Cr)", "starting_structure": "a calculated one from the Alexandria database"}, "values": {"electron_mass_mₑ": 2.9, "electron_masses_by_direction_mₑ": {"along c": 0.99, "at 6° from the normal to the bc plane": "over 50", "at 7° from the normal to the ac plane": "over 50"}, "electron_density_of_states_mass_mₑ": 6.1, "effective_density_of_conduction_states_at_300_K_per_cm3": 3.8e+20, "distance_to_the_next_conduction_band_of_its_spin_eV": 0.09, "hole_mass_mₑ": 2.3, "hole_masses_by_direction_mₑ": {"at 21° from c": 1.1, "at 18° from a": 3.2, "at 13° from the normal to the ac plane": 9.8}, "hole_density_of_states_mass_mₑ": 3.7, "effective_density_of_valence_states_at_300_K_per_cm3": 1.8e+20, "distance_to_the_next_valence_band_of_its_spin_eV": 0.06}, "ground_state": {"method": "r²SCAN+U+rVV10", "program": "dft", "energy_above_hull_meV_per_atom": 22, "magnetic_order": "antiferromagnetic"}, "notes_on_the_results": {"notes": ["Electrons: 0.99 mₑ along c, 92 at 6° from the normal to the bc plane and 710 at 7° from the normal to the ac plane, with a harmonic mean of 2.93. Their density-of-states mass, with all bands and valleys, is 6.12 mₑ. At the edge's own wavevector, the next band of its spin lies 0.16 eV higher. Among the states within 0.1 eV of the edge, that vertical distance falls to about 0.09 eV.", "The magnetic cell is twice as large as the crystal's primitive cell. That folds the bands, so the next band can be the same one, brought from another wavevector."]}, "run_times": {"this_property": ["r²SCAN+U+rVV10 single point with band energies, 6 runs (24 atoms, 48 k-points, spin-polarised): from 37 s (bands at 1 k-point) to 5.2 min (bands at 320 k-points) on 16 vCPUs (Intel Xeon), summing to 18 min.", "BoltzTraP2, band interpolation and Boltzmann transport (24 atoms, 12 bands, 562 irreducible k-points): 4 s on 4 vCPUs (AMD EPYC).", "Together these used 4.8 vCPU-hours."]}}